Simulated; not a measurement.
{"film": "amorphous In–Zn oxide (In:Zn = 1:3)", "defect": "one added H", "series": "Added H atoms in amorphous In–Zn oxide (In:Zn = 1:3), from site to site", "method": "Plane-wave PAW DFT in our DFT code, at the one k-point (¼, ¼, ¼) and at the film's own fixed lattice. r²SCAN found the structures, with the middle of a smooth cutoff at 330 eV in the searches and then at 540 eV. HSE06, DD-PBE0 and HISS are single points at those structures, at 510 eV. DD-PBE0 has 1/ε∞ = 0.252 of exact exchange, by the film's calculated ε∞, and HISS is a double range-separated hybrid. An even number of electrons was relaxed without spin, and then tested for a lower magnetic state in r²SCAN, but in the hybrids only at saddles with a narrow gap. \"HSE06, relaxed\" is no single point, but has each structure converged again in HSE06. At each charge DFT relaxed starting structures about the site, and for a full shell that stayed there a learned potential proposed more. The lowest form at the site was taken, which needn't be the lowest in the cell. Where hops were searched, it then settled, step by step, into any lower minimum that it reaches with its electrons kept, either over less than 0.2 eV or, if that minimum is no hop away, by a way no higher than its lowest hop. Values are for the settled form unless they say otherwise. H was searched throughout one sphere, of radius 3.5 Å about an O, so its forms lie at different places. At +1 it's a hydroxyl. At −1 it was searched as H⁻ on metal, and separately as a hydroxyl beside two electrons that metals trap within 4.2 Å of the H, and a level takes the lower of those in each method unless it says otherwise. That second search mostly began by drawing two metals together as the O between them made way. It had no learned potential, hops or settling, so how fast its form arises is unknown, and charge 0 wasn't started from it. A hop moves an O or H by over 1.5 Å to another site, or changes what an H is bonded to. It keeps any trapped electrons at every minimum and saddle on its way, and in r²SCAN has a barrier back of at least 0.15 eV. Its barrier is r²SCAN's highest saddle over the start, with no zero-point energy or correction for images. Where it has several, those within 0.1 eV of that one were tested too, and some lower ones, as where its prefactor is large. Its rate adds the waiting time over any of them that lengthens the wait by a quarter or more in some method. An untested one may still be the slowest. A rate is along that one way, and counts no time in any minimum but the start. A hop's end may fall further. A single hop may be undone, so these aren't the activation energies of diffusion. Climbing-image nudged elastic bands (NEBs) ran towards the likeliest neighbouring minima. A saddle was sought at each hump, and any that converged was relaxed down both sides, until saddles, or NEBs with no hump, joined the two ends, or a few rounds had run. The lowest hops found are given, with each sort of end in turn. Rates are from harmonic transition-state theory with quantum modes and no thermal expansion, times Skodje and Truhlar's tunnelling factor for a parabolic barrier. A prefactor is one saddle's rate divided by exp(−barrier/kT), so it includes the zero-point energy, which the barrier leaves out. Every method's rate has r²SCAN's prefactor, in which any other mode within 15 cm⁻¹ of zero counts as 15. The modes are the whole cell's, at the lower cutoff. Structures and charges are r²SCAN's. In, Ga and Zn count as bonded to O within 2.65, 2.35 and 2.5 Å, and to H within 2.45, 2.2 and 2.25. A bond to O is broken or made if it passes that by 0.15 Å on both sides. Coordinates are in Å from the O, the vacant site, the H or the middle of two H.", "film's_making": "The film is modelled by 7 cubic, periodic and stoichiometric cells of 153 atoms, with no surface and no hydrogen of their own. A learned potential cooled each from a melt, at 30 K/ps from 1,900 to 700 K, at no pressure. Most compositions were cooled more slowly, but those like this one then tend to crystallise. 3 more of this film's cells were dropped for beginning to crystallise. r²SCAN relaxed the cells to zero pressure, though a cube keeps a shear stress of about 1 GPa, and aged them: it put a vacancy (neutral, and +2) or a proton at each O, or a hydride beside each metal atom, relaxed, undid that and relaxed again, and kept any form that was over 0.04 eV lower with no O–O or metal–metal bond. A wider search can still find lower ones. A sputtered or ALD film isn't made so, and its structure may differ.", "known_errors": "At 34 sites r²SCAN's search was repeated with twice the effort and another seed. Of their 50 lowest barriers, 37 stayed within 0.05 eV. The rest moved by a median of 24%, and three several-fold, mostly as the defect began in another form. At the full cutoff and with opposite finite differences, 12 hops' r²SCAN prefactors moved by 0.08 of a decade (root mean square; 20%), but the harmonic approximation itself wasn't tested. Converged again in cells eight times as large, in r²SCAN at the lower cutoff, 61 barriers moved by 0.10 eV (root mean square; 12% of their mean), and most where the defect rearranges the film widely. Nine more had saddles whose filled level lay over r²SCAN's conduction edge or within 0.3 eV of it, and at least four of those ionised. Even with their electrons kept at the defect, the nine fell by 25% on average (17% in HSE06 at those structures), and two by over 75%. At the same structures, 31 r²SCAN barriers differed in VASP by 0.05 eV (root mean square; 6%). Against the RPA at the same structures, 36 barriers of defects with H were on average 12% lower in r²SCAN, and 7 to 8% in HSE06 and DD-PBE0, while HISS's scattered by 12%. For 24 of bare vacancies, the root mean square difference was 5% in HSE06 and DD-PBE0, 10% in r²SCAN and 14% in HISS. ", "lab_check": "We found no measurement of single hops in a film, or of H⁻'s, so only H⁺'s long-range diffusion was tested. For H⁺ in crystalline In₂O₃, HSE06's diffusivity at 450 °C was 6 times the measured one, within our bar of 30 times, but its activation energy was 44% (0.21 eV) too high, which misses our bar of 25%. In amorphous InGaZnO₄, HSE06's diffusivity (a geometric mean of eight cells) was off from four measured ones by a factor of 12 (from the logarithms' root mean square), within the bar of 30, being about 12 times too low at 100 °C and 19 times too high at 400. Its activation energy was 54% (0.44 eV) over the slope through those four, which misses the bar of 25%, and the other methods' were 46 to 68% over. The search was widened after the first comparison, in which HSE06 had a factor of 14 and 61%. The four are from one study, by way of a later paper's figure, of films rich in H whose ratio we took to be 1:1:1, and don't lie on one line: deuterium's slope up to 200 °C is 0.89 eV, and H's from 300 °C is 1.29. In crystalline ZnO, where we set no bar as measured slopes disagree, HSE06's diffusivity at 300 °C was about 85 times two measured ones, which traps may lower. Models of films' anneals and transistors' drift that were built on like calculations have missed their tests against measurements.", "cell": {"atoms": "In18 Zn54 O81", "side_Å": 12.4, "film's_density_g/cm³": 6.03}, "site": "cell 5, site 93, an O that was chosen at random, apart from its cell's others", "charges": [{"charge": "+1", "start": {"hydrogen_is": "a hydroxyl", "hydrogen": [{"nearest_O_Å": 0.974, "next_O_Å": 2.13, "between_those_O_Å": 2.82, "nearest_O's_metals": "Zn at 2.07 Å (4 O), In at 2.22 Å (6 O), In at 2.35 Å (6 O)", "Bader_charge_e": 0.57}]}, "search": "16 relaxations at neighbouring places, 34 NEBs and 44 saddles", "hops": [{"hop": "the proton moves to another O", "saddles_on_the_way": 3, "H_moves_Å": [1.41], "film's_change": {"furthest_move": "O by 0.88 Å", "move_over_0.5_Å": "4 O and 2 Zn", "bonds_broken": "1 In–O and 3 Zn–O", "bonds_made": "1 In–O and 2 Zn–O"}, "saddle": {"its_unstable_mode_moves_most": "H", "hydrogen": [{"nearest_O_Å": 1.238, "next_O_Å": 1.26, "between_those_O_Å": 2.49, "nearest_O's_metals": "Zn at 2.01 Å (4 O), In at 2.23 Å (6 O), In at 2.25 Å (6 O)", "Bader_charge_e": 0.6}], "atoms_within_3.5_Å_of_the_moving_H_xyz": "H 0.00 0.00 0.00; O 0.62 -1.03 -0.31; O -0.65 1.07 0.14; Zn 1.62 0.16 -1.58; In -1.33 -2.10 -0.15; O -1.21 -1.15 1.85; Zn -2.36 0.39 1.07; In 0.87 2.27 1.13; In -1.05 1.80 -1.85; O 1.85 2.07 -0.67; Zn 0.48 -0.44 2.78; O 0.21 0.33 -2.88; O -2.75 -0.54 -0.78; O 2.05 0.84 2.24; In 1.75 -2.75 0.58", "imaginary_wavenumber_cm⁻¹": 1110}, "end": {"hydrogen_is": "a hydroxyl", "hydrogen": [{"nearest_O_Å": 0.988, "next_O_Å": 1.96, "between_those_O_Å": 2.94, "nearest_O's_metals": "Zn at 2.12 Å (5 O), In at 2.20 Å (5 O), In at 2.26 Å (5 O)", "Bader_charge_e": 0.59}]}, "end_over_the_start_eV": {"r²SCAN": 0.12, "HSE06": 0.2, "DD-PBE0": 0.2, "HISS": 0.26, "HSE06, relaxed": 0.17}, "barrier_eV": {"r²SCAN": 0.41, "HSE06": 0.52, "DD-PBE0": 0.53, "HISS": 0.66, "HSE06, relaxed": 0.51}, "barrier's_range_across_methods": {"eV": 0.25, "percent_of_their_mean": 48}, "repeats": [{"method": "Exact exchange with RPA correlation in our DFT code, on r²SCAN's orbitals, with a screening cutoff of 200 eV and at the same k-point and structures. The program warns of so coarse a mesh, but in one InGaZnO₄ cell a 2×2×2 one moved a level and two barriers by under 0.01 eV (about 1% of a barrier).", "barrier_eV": 0.59}], "zero-point_change_eV": -0.14, "rates": {"100 °C": {"prefactor_THz": 990.0, "log10_of_the_rate_per_second": {"r²SCAN": 9.5, "HSE06": 7.9, "DD-PBE0": 7.9, "HISS": 6.1, "HSE06, relaxed": 8.1}, "range_in_decades": 3.4, "H's_rate_over_D's": 5.4}, "250 °C": {"prefactor_THz": 230.0, "log10_of_the_rate_per_second": {"r²SCAN": 10.4, "HSE06": 9.3, "DD-PBE0": 9.3, "HISS": 8.0, "HSE06, relaxed": 9.4}, "range_in_decades": 2.4, "H's_rate_over_D's": 3.3}, "400 °C": {"prefactor_THz": 110.0, "log10_of_the_rate_per_second": {"r²SCAN": 11.0, "HSE06": 10.1, "DD-PBE0": 10.1, "HISS": 9.1, "HSE06, relaxed": 10.2}, "range_in_decades": 1.9, "H's_rate_over_D's": 2.5}}}, {"hop": "the proton moves to another O", "saddles_on_the_way": 4, "H_moves_Å": [1.77], "film's_change": {"furthest_move": "Zn by 0.96 Å", "move_over_0.5_Å": "2 Zn and 2 O", "bonds_broken": "1 In–O and 3 Zn–O", "bonds_made": "1 In–O and 3 Zn–O"}, "saddle": {"its_unstable_mode_moves_most": "H", "hydrogen": [{"nearest_O_Å": 1.212, "next_O_Å": 1.25, "between_those_O_Å": 2.42, "nearest_O's_metals": "Zn at 2.02 Å (4 O), Zn at 2.09 Å (5 O), Zn at 2.27 Å (4 O), In at 2.32 Å (6 O)", "Bader_charge_e": 0.59}], "atoms_within_3.5_Å_of_the_moving_H_xyz": "H 0.00 0.00 0.00; O -0.85 -0.04 0.87; O 0.62 -0.32 -1.03; In -1.44 -1.26 -1.02; Zn 0.55 0.48 2.22; In 1.70 -1.99 -0.24; Zn -2.31 1.34 0.28; O -0.30 -2.67 0.24; O -1.03 2.50 -0.57; Zn 1.43 1.08 -2.18; Zn -0.76 -1.98 2.04; O 1.87 -1.02 2.07; O 2.00 1.77 1.48; O -2.81 0.34 -1.48; In 0.72 3.18 0.38", "imaginary_wavenumber_cm⁻¹": 975}, "end": {"hydrogen_is": "a hydroxyl", "hydrogen": [{"nearest_O_Å": 0.996, "next_O_Å": 1.69, "between_those_O_Å": 2.67, "nearest_O's_metals": "Zn at 2.08 Å (4 O), Zn at 2.10 Å (4 O), In at 2.25 Å (6 O)", "Bader_charge_e": 0.6}]}, "end_over_the_start_eV": {"r²SCAN": 0.37, "HSE06": 0.44, "DD-PBE0": 0.44, "HISS": 0.55, "HSE06, relaxed": 0.44}, "barrier_eV": {"r²SCAN": 0.55, "HSE06": 0.59, "DD-PBE0": 0.6, "HISS": 0.73, "HSE06, relaxed": 0.59}, "barrier's_range_across_methods": {"eV": 0.18, "percent_of_their_mean": 29}, "zero-point_change_eV": -0.14, "other_saddles_that_slow_it": [{"over_r²SCAN's_highest_eV": {"r²SCAN": -0.09, "HSE06": -0.08, "DD-PBE0": -0.09, "HISS": -0.13}, "imaginary_wavenumber_cm⁻¹": 113, "zero-point_change_eV": -0.05, "prefactor_THz": {"100 °C": 53.0, "250 °C": 46.0, "400 °C": 43.0}}], "rates": {"100 °C": {"prefactor_THz": 1700.0, "log10_of_the_rate_per_second": {"r²SCAN": 7.4, "HSE06": 6.8, "DD-PBE0": 6.7, "HISS": 5.2, "HSE06, relaxed": 6.8}, "range_in_decades": 2.1, "H's_rate_over_D's": 1.8}, "250 °C": {"prefactor_THz": 610.0, "log10_of_the_rate_per_second": {"r²SCAN": 9.1, "HSE06": 8.6, "DD-PBE0": 8.6, "HISS": 7.6, "HSE06, relaxed": 8.7}, "range_in_decades": 1.5, "H's_rate_over_D's": 1.6}, "400 °C": {"prefactor_THz": 350.0, "log10_of_the_rate_per_second": {"r²SCAN": 10.0, "HSE06": 9.7, "DD-PBE0": 9.7, "HISS": 8.8, "HSE06, relaxed": 9.7}, "range_in_decades": 1.2, "H's_rate_over_D's": 1.5}}, "notes": ["Its rates, and H's over D's (in r²SCAN), count the other saddle given too, while the barrier and the prefactor beside them are those of r²SCAN's highest alone. A height over it is from single points at both saddles, as the search left them, with spin tested only at a narrow gap. Relaxed HSE06 takes HSE06's."]}, {"hop": "the proton moves to another O", "saddles_on_the_way": 3, "H_moves_Å": [1.49], "film's_change": {"furthest_move": "O by 0.80 Å", "move_over_0.5_Å": "4 O and 1 Zn", "bonds_broken": "1 In–O and 2 Zn–O", "bonds_made": "1 In–O and 2 Zn–O"}, "saddle": {"its_unstable_mode_moves_most": "H", "hydrogen": [{"nearest_O_Å": 1.228, "next_O_Å": 1.26, "between_those_O_Å": 2.49, "nearest_O's_metals": "Zn at 2.00 Å (4 O), In at 2.16 Å (6 O), In at 2.27 Å (6 O)", "Bader_charge_e": 0.6}], "atoms_within_3.5_Å_of_the_moving_H_xyz": "H 0.00 0.00 0.00; O -0.39 -0.76 -0.88; O 0.43 0.75 0.91; Zn -0.82 -0.20 2.15; Zn 0.27 0.54 -2.26; Zn 2.11 -0.46 1.50; In 0.54 -2.57 -0.16; In -0.58 2.59 0.34; O 0.61 -1.66 2.14; O -2.52 -0.74 1.13; O 2.47 -1.44 -0.25; O 0.48 2.46 -1.43; O -2.34 1.90 -0.53; In -2.50 -1.61 -0.83; O 2.15 0.57 -2.55; Zn 2.40 2.14 -1.28", "imaginary_wavenumber_cm⁻¹": 1033}, "end": {"hydrogen_is": "a hydroxyl", "hydrogen": [{"nearest_O_Å": 0.982, "next_O_Å": 2.07, "between_those_O_Å": 3.0, "nearest_O's_metals": "Zn at 2.07 Å (4 O), In at 2.24 Å (5 O), Zn at 2.30 Å (4 O)", "Bader_charge_e": 0.58}]}, "end_over_the_start_eV": {"r²SCAN": 0.4, "HSE06": 0.42, "DD-PBE0": 0.42, "HISS": 0.44, "HSE06, relaxed": 0.42}, "barrier_eV": {"r²SCAN": 0.68, "HSE06": 0.73, "DD-PBE0": 0.73, "HISS": 0.82, "HSE06, relaxed": 0.72}, "barrier's_range_across_methods": {"eV": 0.15, "percent_of_their_mean": 20}, "zero-point_change_eV": -0.13, "rates": {"100 °C": {"prefactor_THz": 350.0, "log10_of_the_rate_per_second": {"r²SCAN": 5.4, "HSE06": 4.7, "DD-PBE0": 4.7, "HISS": 3.4, "HSE06, relaxed": 4.8}, "range_in_decades": 2.0, "H's_rate_over_D's": 5.1}, "250 °C": {"prefactor_THz": 87.0, "log10_of_the_rate_per_second": {"r²SCAN": 7.4, "HSE06": 6.9, "DD-PBE0": 6.9, "HISS": 6.0, "HSE06, relaxed": 7.0}, "range_in_decades": 1.4, "H's_rate_over_D's": 3.2}, "400 °C": {"prefactor_THz": 44.0, "log10_of_the_rate_per_second": {"r²SCAN": 8.6, "HSE06": 8.2, "DD-PBE0": 8.2, "HISS": 7.5, "HSE06, relaxed": 8.2}, "range_in_decades": 1.1, "H's_rate_over_D's": 2.5}}}]}, {"charge": "−1", "start": {"hydrogen_is": "H on metal", "hydrogen": [{"nearest_O_Å": 2.416, "its_metals": "Zn at 1.61 Å (3 O), In at 1.87 Å (4 O)", "Bader_charge_e": -0.4}]}, "search": "22 relaxations at neighbouring places, 14 NEBs and 20 saddles", "ionising": "It can give electrons to the conduction band, as it becomes a hydroxyl. In r²SCAN the lowest such way found has its top 0.60 eV over the start. That is only an upper bound, and has no rate, since the band lies well over its true edge at this k-point. That way is lower than any hop that was found at this charge, so in r²SCAN it would probably ionise first.", "hops": [{"hop": "H moves among the metals", "saddles_on_the_way": 1, "H_moves_Å": [4.23], "film's_change": {"furthest_move": "O by 0.91 Å", "move_over_0.5_Å": "5 O, 3 Zn and 1 In", "bonds_broken": "3 Zn–O", "bonds_made": "2 In–O and 3 Zn–O"}, "saddle": {"its_unstable_mode_moves_most": "H", "hydrogen": [{"nearest_O_Å": 2.386, "its_metals": "Zn at 1.67 Å (3 O), Zn at 1.72 Å (4 O), In at 2.31 Å (5 O)", "Bader_charge_e": -0.43}], "atoms_within_3.5_Å_of_the_moving_H_xyz": "H 0.00 0.00 0.00; Zn 0.38 1.22 1.07; Zn -1.34 -0.90 0.58; In 1.15 -0.99 -1.74; O 2.00 0.18 1.28; O -0.83 -1.87 -1.47; O -2.47 0.46 -0.45; O 0.10 0.49 -2.73; O -1.48 0.01 2.43; In -1.92 -0.19 -2.36; O 1.55 2.74 0.19; Zn 3.05 1.27 0.11; Zn -2.84 1.05 1.47; O 2.41 -2.35 -0.85", "imaginary_wavenumber_cm⁻¹": 92}, "end": {"hydrogen_is": "H on metal", "hydrogen": [{"nearest_O_Å": 2.536, "its_metals": "Zn at 1.54 Å (2 O)", "Bader_charge_e": -0.37}]}, "end_over_the_start_eV": {"r²SCAN": 0.18, "HSE06": 0.19, "DD-PBE0": 0.19, "HISS": 0.25, "HSE06, relaxed": 0.22}, "barrier_eV": {"r²SCAN": 0.72, "HSE06": 0.69, "DD-PBE0": 0.7, "HISS": 0.68, "HSE06, relaxed": 0.73}, "barrier's_range_across_methods": {"eV": 0.05, "percent_of_their_mean": 7}, "repeats": [{"method": "Exact exchange with RPA correlation in our DFT code, on r²SCAN's orbitals, with a screening cutoff of 200 eV and at the same k-point and structures. The program warns of so coarse a mesh, but in one InGaZnO₄ cell a 2×2×2 one moved a level and two barriers by under 0.01 eV (about 1% of a barrier).", "barrier_eV": 0.7}], "zero-point_change_eV": 0.01, "rates": {"100 °C": {"prefactor_THz": 0.41, "log10_of_the_rate_per_second": {"r²SCAN": 1.9, "HSE06": 2.2, "DD-PBE0": 2.1, "HISS": 2.4, "HSE06, relaxed": 1.8}, "range_in_decades": 0.6, "H's_rate_over_D's": 1.2}, "250 °C": {"prefactor_THz": 0.39, "log10_of_the_rate_per_second": {"r²SCAN": 4.6, "HSE06": 4.9, "DD-PBE0": 4.8, "HISS": 5.1, "HSE06, relaxed": 4.6}, "range_in_decades": 0.5, "H's_rate_over_D's": 1.1}, "400 °C": {"prefactor_THz": 0.38, "log10_of_the_rate_per_second": {"r²SCAN": 6.2, "HSE06": 6.4, "DD-PBE0": 6.3, "HISS": 6.5, "HSE06, relaxed": 6.1}, "range_in_decades": 0.4, "H's_rate_over_D's": 1.1}}}, {"hop": "from H on metal to a hydroxyl", "saddles_on_the_way": 1, "H_moves_Å": [4.27], "film's_change": {"furthest_move": "O by 0.68 Å", "move_over_0.5_Å": "2 O", "bonds_broken": "1 In–O", "bonds_made": "1 Zn–O"}, "saddle": {"its_unstable_mode_moves_most": "H", "hydrogen": [{"nearest_O_Å": 1.647, "its_metals": "Zn at 1.74 Å (3 O), In at 1.79 Å (3 O)", "Bader_charge_e": -0.19}], "atoms_within_3.5_Å_of_the_moving_H_xyz": "H 0.00 0.00 0.00; O 1.47 0.56 0.51; Zn -1.14 -0.99 0.86; In -0.97 1.34 -0.68; Zn 2.06 -1.21 0.30; O 0.32 -2.37 0.83; Zn 0.75 0.96 2.23; O -1.14 0.19 2.51; O 0.14 1.68 -2.41; O -0.81 -1.86 -2.44; O -1.48 2.77 0.71; O -2.86 -1.62 -0.13; Zn -0.04 -0.33 -3.31; Zn 2.07 1.39 -2.23; O 2.20 -2.24 -1.37; O -2.75 1.13 -1.75", "imaginary_wavenumber_cm⁻¹": 819}, "end": {"hydrogen_is": "a hydroxyl", "hydrogen": [{"nearest_O_Å": 0.988, "next_O_Å": 1.78, "between_those_O_Å": 2.71, "nearest_O's_metals": "Zn at 1.95 Å (4 O), Zn at 2.00 Å (4 O)", "Bader_charge_e": 0.61}], "trapped_electrons": {"of_the_highest_filled_level": "In with 3 O has 21% (and gains 0.65 e), Zn with 3 O has 14% (and gains 0.29 e)", "closest_of_those_metals": "In–Zn at 2.56 Å, against 3.18 in the perfect film"}}, "end_over_the_start_eV": {"r²SCAN": -0.87, "HSE06": -0.92, "DD-PBE0": -0.9, "HISS": -0.7, "HSE06, relaxed": -0.92}, "barrier_eV": {"r²SCAN": 1.05, "HSE06": 1.1, "DD-PBE0": 1.11, "HISS": 1.3, "HSE06, relaxed": 1.11}, "barrier's_range_across_methods": {"eV": 0.26, "percent_of_their_mean": 23}, "zero-point_change_eV": -0.09, "rates": {"100 °C": {"prefactor_THz": 270.0, "log10_of_the_rate_per_second": {"HSE06": -0.4, "DD-PBE0": -0.6, "HISS": -3.2, "HSE06, relaxed": -0.6}, "range_in_decades": 2.8, "H's_rate_over_D's": 2.2}, "250 °C": {"prefactor_THz": 150.0, "log10_of_the_rate_per_second": {"HSE06": 3.6, "DD-PBE0": 3.4, "HISS": 1.6, "HSE06, relaxed": 3.5}, "range_in_decades": 2.0, "H's_rate_over_D's": 1.8}, "400 °C": {"prefactor_THz": 110.0, "log10_of_the_rate_per_second": {"HSE06": 5.8, "DD-PBE0": 5.7, "HISS": 4.3, "HSE06, relaxed": 5.7}, "range_in_decades": 1.5, "H's_rate_over_D's": 1.6}}, "notes": ["At the saddle, in r²SCAN, the highest filled level lies over the conduction edge or within 0.3 eV of it, so in a larger cell the band may take its electrons.", "At the end, in r²SCAN and HSE06, the highest filled level lies over the conduction edge or within 0.3 eV of it, so in a larger cell the band may take its electrons."]}]}], "note_on_the_runs": "A run of rough relaxations has up to four, with the time of all and the steps of the longest.", "run_times": ["rough r²SCAN relaxations of a search, in our DFT code, 10 runs (154 atoms): 125 to 535 s each on 8 vCPUs (AMD EPYC, Intel Xeon).", "rough r²SCAN bands, with their saddles and descents, in our DFT code, 48 runs (154 atoms): 133 to 2,905 s each on 8 vCPUs (AMD EPYC).", "r²SCAN saddle search and single point, in our DFT code, 6 runs (154 atoms): 205 to 332 s each on 8 vCPUs (AMD EPYC).", "single points in HSE06, DD-PBE0, HISS, with the search for lower states, in our DFT code, 10 runs (154 atoms): 33 to 82 s each on one H200.", "HSE06 saddle search and single point, in our DFT code, 5 runs (154 atoms): 21 to 31 s each on one H200.", "r²SCAN relaxation and single point, in our DFT code, 5 runs (154 atoms): 148 to 261 s each on 8 vCPUs (AMD EPYC).", "HSE06 relaxation and single point, in our DFT code, 5 runs (154 atoms): 18 to 20 s each on one H200.", "the whole cell's rough r²SCAN force constants, by finite differences, in our DFT code, 7 runs (154 atoms): 132 to 152 s each on one H200.", "single point with r²SCAN, then the RPA, in our DFT code, 4 runs (154 atoms): 66 to 72 s each on one H200.", "the whole cell's rough r²SCAN force constants, by finite differences, in our DFT code (154 atoms): 147 s on one H100.", "single points in r²SCAN, HSE06, DD-PBE0, HISS, with the search for lower states, in our DFT code, 2 runs (154 atoms): 39 to 46 s each on one H100."]}